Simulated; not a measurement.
{"formula": "ScPd", "space_group": "Pm-3m", "property": "plasma frequency and Fermi velocity", "method": {"name": "r²SCAN", "program": "The DFT code and BoltzTraP2 26.3.1", "known_error": "In our tests on 28 metals, its plasma frequencies missed the measured ones by 13% in the median and were mostly too high, most of all in the magnets Fe and FeSn, at 1.7 and 2.6 times the measured."}, "notes": ["BoltzTraP2 interpolated the bands from 204 irreducible k-points. The sums over the Fermi surface are at 300 K, without spin–orbit coupling. The plasma frequency is Drude's, unscreened. All electrons are taken to have one mean free path λ, which isn't calculated. Correlations that make electrons heavier are left out."], "caution": "The crystal's structure or ground state is in some doubt; see the notes after the results.", "structure": {"cell": {"a": 3.294}, "sites": [["Sc", "1a", 0, 0, 0], ["Pd", "1b", 0.5, 0.5, 0.5]], "relaxed_in": "r²SCAN", "starting_structure": "a measured one from the Crystallography Open Database"}, "values": {"plasma_frequency_eV": 6.82, "rms_fermi_velocity_1e5_m_per_s": 7.29, "resistivity_times_mean_free_path_1e-16_ohm_m2": 7.81}, "ground_state": {"method": "r²SCAN", "program": "dft", "energy_above_hull_meV_per_atom": 0, "magnetic_order": "none"}, "notes_on_the_results": {"notes": ["The remaining notes are on the crystal's structure and ground state.", "Learned potentials relaxed some other structures of this formula and put them higher, and DFT didn't calculate them, so one may still be lower."]}, "run_times": {"this_property": ["r²SCAN single point with band energies, 3 runs (2 atoms, 1,372 k-points): from 4 s (bands at 85 k-points) to 5 s (bands at 204 k-points) on 4 vCPUs, summing to 13 s.", "BoltzTraP2, band interpolation and Boltzmann transport, 2 runs (2 atoms, 2 bands): 6 s (204 irreducible k-points) and 7 s (85 irreducible k-points) on 4 vCPUs (Intel Xeon).", "Together these used 1.7 vCPU-minutes."]}}